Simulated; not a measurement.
{"formula": "Ba2AgBiO6", "space_group": "C2/m", "property": "refractive index and optical absorption", "method": {"name": "r²SCAN by independent particles, moved to HSE06's gap, without excitons, local fields, phonons or spin–orbit coupling", "program": "dft", "known_error": "In our tests on 54 crystals with direct gaps over 1.2 eV, it missed the refractive index measured below the gap by 3% on average, while Abbe numbers were about a quarter too high, and absorption near the edge was often only half the measured."}, "notes": ["If p, d or f levels of Bi form a band edge, spin–orbit coupling mixes them, which can brighten a weak or forbidden transition, though not one that parity forbids, and can shrink the spread between polarisations.", "The onsets share the error of HSE06's gap. In our one test on a compound with trivalent Cu, Ag or Au, the mixed-valent AgO, HSE06's gap was a few tenths of an eV narrower than the measured one, though it often overstates other metals' gaps between d levels.", "Coordinates of k are in the reciprocal axes of the conventional cell.", "The remaining notes are on the crystal's structure and ground state.", "In our tests on oxides and fluorides of Cu or Ag that is beyond divalent, the gap in r²SCAN was typically 45 to 65% narrower than HSE06's, which may itself be too wide."], "caution": "Some of these results are doubtful; see the notes after them.", "values": {"refractive_index_at_long_wavelengths": 2.55, "electronic_permittivity": 6.52, "refractive_index_at_589_nm": 3.21, "refractive_index_at_589_nm_by_polarisation": {"at 9° from a": 2.9, "along b": 3.21, "nearly perpendicular to the ab plane": 3.5}, "birefringence_at_long_wavelengths": 0.394, "birefringence_at_589_nm": 0.606, "abbe_number": null, "onset_of_direct_absorption_at_1_per_μm_eV": 2.04, "onset_above_band_gap_eV": 0.45, "onset_of_direct_absorption_at_10_per_μm_eV": 2.5, "direct_absorption_at_589_nm_per_μm": 3.1, "efficiency_of_an_ideal_solar_cell_0.5_μm_thick_by_direct_absorption_percent": 16.3}, "structure": {"cell": {"a": 11.107, "b": 5.771, "c": 5.784, "beta": 122.13}, "sites": [["Ag", "2a", 0, 0, 0], ["Ba", "4i", 0.2518, 0, 0.7346], ["Bi", "2d", 0, 0.5, 0.5], ["O", "4i", 0.2863, 0, 0.2326], ["O", "8j", 0.0452, 0.243, 0.2861]], "relaxed_in": "r²SCAN", "starting_structure": "a calculated one from the Alexandria database"}, "ground_state": {"method": "r²SCAN", "program": "dft", "energy_above_hull_meV_per_atom": 34, "magnetic_order": "none"}, "notes_on_the_results": {"notes": ["Every transition is moved up by 0.95 eV, which makes the least direct gap 1.97 eV, as in HSE06. The band gap in HSE06 is 1.59 eV, and without phonons nothing is absorbed between the two.", "The transition across r²SCAN's least direct gap, at a point near k = (1, 0.5, −0.5), is forbidden or nearly so: its Kane energy 2|p|²/m is under 0.01 eV. No transition at that point up to 3.0 eV higher has a mean Kane energy of 1 eV.", "Some polarisation reaches 1 per μm at 2.02 eV, and at 2.12 eV all of them do, a spread of 0.10 eV. The first polarisation lies at 55° from a and the last along b, 90° apart.", "Up to 9 eV, the mean ε₂, smoothed, has peaks of 12 at 2.9 eV and 4.2 at 8.3 eV.", "Light of 589 nm lies above the direct gap, so the index there is the real part of a complex one, which we haven't tested and which can change fast with the wavelength. The mean index rises by 0.6746 from 656 to 486 nm, for an Abbe number of 3.3, which doesn't count, since the crystal absorbs at or near those wavelengths.", "Sunlight (AM1.5G) offers 25.7 mA/cm² above the band gap of 1.59 eV, of which a film 500 nm thick on a mirror, with no reflection at its front, absorbs 13.9 by direct transitions. With only the radiative loss of a perfect absorber with that gap, a film's efficiency would be 16.3%. With so indirect a gap a real film also absorbs with a phonon's help, as silicon does, and could be far more efficient.", "In hindsight, the test on AgO probably shows no error of HSE06's."]}, "run_times": {"this_property": ["HSE06 single point with band energies (10 atoms, 5×5×5 k-mesh, bands at 7 k-points): 33 s on 16 vCPUs (AMD EPYC).", "r²SCAN single point with independent-particle optics, 2 runs (10 atoms, 200 k-points): 17 s (1 k-point for the optics, 24 empty bands) and 4.9 min (43 empty bands) on 4 vCPUs (AMD EPYC).", "Together these used 29 vCPU-minutes."]}}